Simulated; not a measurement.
{"formula": "CaY2O4", "space_group": "Cmcm", "property": "point defect", "of": {"defect": "interstitial Ca"}, "method": {"name": "r²SCAN supercell at one k-point, searched from several starting structures in PBEsol, relaxed in VASP, given its energies by single points in our DFT code, corrected for its size, and set against HSE06's band edges", "program": "VASP 6.6.1 for the supercells' structures, with our DFT code for their energies, our DFT code for the band edges and the permittivity, and pydefect 0.10.1 for the correction", "known_error": "This sort of defect wasn't checked systematically, but donors' levels deeper than 0.1 eV were 0.4 eV from measured ones on average, and anion vacancies' 0.6 eV; formation energies were 0.5 eV off for Schottky and Frenkel pairs, nearly all in halides, and a like calculation of neutral oxygen vacancies was 0.8 eV off. All those tests but the oxygen vacancies' had VASP's energies for the supercells, and not our DFT code's. The cells weren't relaxed again in our DFT code, which would usually change the energies only slightly."}, "notes": ["Charges from +2 to 0 were calculated, in a supercell of 70 atoms whose images lie 9.9 Å apart. There, at one mean-value k-point, away from Γ, VASP relaxed six defect structures with PBEsol, and then, with r²SCAN, the best at each charge that the defect held. A relaxation stops, often at its first step in the second functional, once it is predicted to gain under 4 meV more in the first or 8 meV in the second, and that gain is counted. One that runs out of steps may have up to 50 meV left. The size correction (after Kumagai and Oba) uses a static permittivity of 17 to 45 by axis.", "Only its likeliest places were calculated, so a lower one may have been missed. Only the nearest neighbours are listed, so longer bonds may be left out. HSE06 often makes so wide a gap too narrow, by a few tenths of an eV or, in the widest, by over 2 eV, so levels may lie further from one edge or both than is given, and one just inside the true gap may be missed. The edges' error also passes into the formation energies of charged states, and of those with a shallow or localised carrier.", "The remaining notes are on the crystal's structure and ground state.", "The gap in r²SCAN is typically 20 to 30% too narrow, by our tests."], "caution": "Some of these results are doubtful; see the notes after them.", "values": {"host_band_gap_eV": 4.72, "stable_charges": [2, 1], "further_charges_may_be_stable": true, "transition_levels": [{"charges": "+2/+1", "above_valence_band_eV": null, "below_conduction_band_eV": null}], "formation_energy_with_fermi_level_at_valence_band_top_eV": {"+2": -4.05, "+1": null}, "formation_energy_with_fermi_level_in_mid_gap_eV": 0.67, "growth_for_these_energies": {"favours_the_defect": "most", "chemical_potentials_from_elements_at_0_K_eV": {"Ca": 0.0}, "in_equilibrium_with": ["the phases into which the crystal would decompose, in its place", "elemental Ca"]}, "opposite_growth": {"chemical_potentials_from_elements_at_0_K_eV": {"Ca": -5.34}, "in_equilibrium_with": ["the phases into which the crystal would decompose, in its place", "O₂ gas at 1000 K and 1 bar", "solid CaO from the Materials Project"], "adds_to_formation_energy_eV": 5.34}, "unpaired_electrons": {"+2": 0, "+1": 1}}, "structure": {"cell": {"a": 3.299, "b": 10.991, "c": 10.884}, "sites": [["Ca", "4c", 0, 0.1122, 0.25], ["Y", "8f", 0, 0.3677, 0.0745], ["O", "4a", 0, 0, 0], ["O", "4c", 0, 0.4673, 0.25], ["O", "8f", 0, 0.2673, 0.6133]], "relaxed_in": "r²SCAN", "starting_structure": "a calculated one from the Materials Project"}, "ground_state": {"method": "r²SCAN", "program": "our DFT code", "energy_above_hull_meV_per_atom": 74, "magnetic_order": "none"}, "notes_on_the_results": {"notes": ["Aligned by the mean electrostatic potential, HSE06's valence-band top lies 0.74 eV below r²SCAN's, and its conduction-band bottom 0.28 eV above r²SCAN's, whose gap is 3.70 eV with the supercell's settings. Unless it is said below, a deep level stays put while those edges move, so its depth changes by that edge's shift.", "The formation energies and levels are from single points in our DFT code with r²SCAN, at the same k-point, on the structures that VASP relaxed: the perfect cell's and the defect's at a charge of +2, and also as the trapped electron distorts it. The elements' energies are our DFT code's too, as the chemical potentials are. The structures, the spins, the orbitals that decide which states count, the band masses and the relaxation that follows a capture are VASP's. So are r²SCAN's own gap and band edges above.", "It isn't known whether the defect can turn negative.", "At a charge of +2, it has 4 O at 2.10 Å. At a charge of +1 the defect has the localised electron. 34% of its orbital is on one Y, with 27% in all on three more Y nearby. The first Y's 6 bonds to O, of 2.18 to 2.41 Å, lengthen by between 0.03 and 0.16 Å.", "These energies put the crystal 74 meV per atom above its competing phases of other formulas, so it is taken as level with them, which narrows the chemical potentials' range or fixes them.", "The following capture's numbers are only for information, and aren't settled, since the energy of one of its two charges isn't. At a charge of +1 the defect can capture a hole from the valence-band top, which frees 4.54 eV. The atoms then move, by 1.6 amu^½ Å in mass-weighted distance, and give 1.10 eV to phonons, so the emission peaks at 3.44 eV. Of that relaxation, 0.40 eV is the correction for the cell's size, mostly for the ions' polarisation beyond it. The motion and its forces are only those within the cell. By the forces that set off that motion, the phonons' mean energy is 63 meV, and so the Huang–Rhys factor is 17. That makes the band 0.62 eV wide at half its height in the cold, and 0.68 eV at 300 K. The two states' parabolas cross 2.7 eV up, which is the classical barrier to capture without light. Any error in HSE06's gap passes into these energies.", "At a charge of +1 the electron is loosely trapped. In our tests such ones came out up to 1.1 eV deeper than in HSE06, so that charge's energy and levels aren't settled. Whether a charge more negative than +1 is stable isn't known, since that turns on an energy that this method can't give.", "These numbers aren't settled, and are only for information. With the Fermi level at the valence-band top, the formation energy came out at 0.49 eV at a charge of +1 and 5.19 eV or less at 0. A bound isn't a run's energy, but that of the next charge with a weakly bound carrier added. A localised carrier's energy is from an orbital of the distorted cell without it, and moves with its band edge from r²SCAN to HSE06. Counted from the valence-band top, the runs put the level (+2/+1) at 4.54 eV.", "O₂ is taken as no richer than at 1000 K and 1 bar, and all else is at 0 K. With the Fermi level less than 2.02 eV above the valence-band top its energy is below zero, so it would form until it had pushed the Fermi level back. No growth is in equilibrium with so unstable a crystal. Its own atoms' chemical potentials are on average 0.07 eV higher than those that are used, and one element's may be many times that, which would shift the formation energies, but not the levels.", "The remaining notes are on the crystal's structure and ground state.", "Another structure of this formula, one from the Materials Project in space group Fd-3m, lies 17 meV per atom below the crystal."]}, "run_times": {"this_property": ["Our DFT code, r²SCAN single point (14 atoms, 81 k-points): 7 s on 4 vCPUs (AMD EPYC).", "Our DFT code, HSE06 single point (14 atoms, 24 k-points): 10 s on 16 vCPUs (AMD EPYC).", "Our DFT code, r²SCAN single point with band energies (14 atoms, 96 k-points, bands at 4 k-points): 7 s on 4 vCPUs (AMD EPYC).", "Our DFT code, r²SCAN DFPT Γ-point phonons, permittivity and Born charges with their ground state (14 atoms, 81 k-points, further k-points of its own for the field's response): 35 s on 16 vCPUs (AMD EPYC).", "pydefect, finite-size charge corrections, 9 runs: 2 to 4 s each on 4 vCPUs (AMD EPYC), summing to 26 s.", "Our DFT code, r²SCAN single point, 3 runs (1 k-point): from 23 s (71 atoms, charged cell) to 39 s (70 atoms) on 4 vCPUs (Intel Xeon), summing to 91 s.", "Our DFT code, r²SCAN single point with band energies (14 atoms, 96 k-points, bands at 15 k-points): 25 s on 4 vCPUs (Intel Xeon).", "Its runs, timed or not, include those on the perfect crystal, and any on an element, but not those behind its hull of competing phases."]}}